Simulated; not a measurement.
{"formula": "Li6V2O7", "space_group": "P-1", "property": "magnetic ground state among collinear orders", "method": {"name": "r²SCAN+U (U = 1 eV on V)", "program": "dft", "known_error": "On oxides and halides with a U in our tests, it told rightly whether a magnet has a net moment or is an antiferromagnet in 158 of 184, missed measured ordered moments by 0.3 μB on average, and gave an order to 10 of 11 that really have none. Its competing phases and elements may have used any of our builds. Put on one zero, their energies agreed within 0.13 meV per atom in nine of ten, but about one magnetic run in fifty ended in another state."}, "notes": ["The moments are spins alone, and a site's is that within a sphere whose radius is about 0.4 of its atom's shortest bond.", "A label such as O3 counts that element's sites, in the structure's order.", "A U can give moments to a compound with one d electron that really has none, as it does the metal SrVO₃, and VO₂, whose ions really pair."], "caution": "Some of these results are doubtful; see the notes after them.", "structure": {"cell": {"a": 5.023, "b": 5.015, "c": 5.713, "alpha": 87.48, "beta": 71.16, "gamma": 78.93}, "sites": [["Li", "2i", 0.2503, 0.5761, 0.4334], ["Li", "2i", 0.2691, 0.1268, 0.159], ["Li", "2i", 0.2993, 0.1468, 0.6978], ["V", "2i", 0.2523, 0.6443, 0.9263], ["O", "1a", 0, 0, 0], ["O", "2i", 0.0008, 0.4952, 0.2292], ["O", "2i", 0.4699, 0.7575, 0.6444], ["O", "2i", 0.4775, 0.7241, 0.1254]], "relaxed_in": "r²SCAN+U (U = 1 eV on V)", "starting_structure": "a calculated one from the Open Quantum Materials Database"}, "values": {"magnetic_order": "antiferromagnetic", "kind_of_order_is_decided_in_this_method": true, "net_moment_μB_per_formula_unit": 0.0, "site_moments_μB": {"V": [0.75, -0.75], "O3": [0.05, -0.05]}, "list_of_orders": [{"order": "the ground state's order (spins opposed in none of the V–V pairs at 2.97 Å, none at 3.02 Å, all at 3.94 Å and none at 4.83 Å)", "energy_meV_per_magnetic_atom": -18.5}, {"order": "spins opposed in none of the V–V pairs at 2.97 Å, none at 3.02 Å, all at 3.94 Å and all at 4.83 Å", "energy_meV_per_magnetic_atom": -18.4}, {"order": "spins opposed in all of the V–V pairs at 2.97 Å, none at 3.02 Å, all at 3.94 Å and all at 4.83 Å", "energy_meV_per_magnetic_atom": -15.2}, {"order": "spins opposed in all of the V–V pairs at 2.97 Å, none at 3.02 Å, all at 3.94 Å and none at 4.83 Å", "energy_meV_per_magnetic_atom": -15.1}, {"order": "parallel spins", "energy_meV_per_magnetic_atom": 0}]}, "ground_state": {"method": "r²SCAN+U", "program": "dft", "energy_above_hull_meV_per_atom": 22}, "notes_on_the_results": {"notes": ["By their coarse meshes of k-points, the list's energies can be several meV off.", "Spins are parallel out to 3.02 Å, and opposed in all of the V–V pairs at 3.91 Å and in none at 4.84 Å. The spins form alternating (012) layers, 2.3 Å apart. The pairs that O bridges at over 140° are V–O–V at 3.91 Å (180°), all opposed.", "This is the lowest state found from 17 collinear starts. The list's distances and energies, per V, are from rougher runs with fewer k-points, on the structure relaxed from parallel spins. With the two compared states relaxed and with the full k-points, this state lies 19.6 meV per V below parallel spins. The list leaves out further states, from −14.4 up.", "The electrons with a U may settle in several states, and this is the lowest that a search found in this cell."]}}